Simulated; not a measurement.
{"material": "amorphous SiO₂/largely crystalline HfO₂ with an oxide layer of 50% Ca and 50% Mg", "family": "dipole layers between amorphous silica and largely crystalline hafnia", "design": {"dopant": "Mg", "codopant": "Ca", "share": 50}, "added_cations_1e14_per_cm2": {"Ca": 3.63, "Mg": 3.63}, "method": "Learned potentials made this structure. NEP89 quenched the two films, and PET-MAD relaxed them, and then, with every mass set to 25 u, melted the middle of the stack at 5000 K, held it at 3200 K for 4.5 ps, cooled it to 1400 K in 9 ps and then to 100 K, and relaxed it. r²SCAN at 500 eV (PAW, Γ point, dipole correction) then relaxed it for up to 12 steps, towards 0.12 eV/Å. Atoms tagged 0 stayed where the potentials put them, and those tagged 2 moved as one body. The undoped stacks' and crystalline oxides' values were calculated beforehand in the DFT code, with the same PAW files. A threshold shift is the vacuum step of a blank, which is the same stack with a layer of HfO₂, less this stack's.", "check_against_measurements": "This method missed its check: for six elements, differences between mean shifts were 0.32 V off, where 0.25 was allowed and predicting no change gives 0.44. That supports a large change's direction, and not its size. The other quantities are unchecked. No measured shift was compared for Ca.", "limits": "There is no silicon channel, gate metal or fixed charge, and the layer was put at the interface by hand. The potentials have no explicit long-range electrostatics. PET-MAD's energies favour large dipoles more than r²SCAN's do, so it probably exaggerates differences between layers. The slab's free faces can set its gap. The melt's height is fixed by an assumed volume for each oxide, which the added thickness mostly repeats.", "note": "This is one small glass. Its step scatters from glass to glass by 0.6 to 1.2 V, depending on the layer, so only the mean of many is a prediction. A state's shares are as the DFT code divides it among the atoms, and another division would give other shares.", "zero_of_the_shifts": "The blank only adds HfO₂ to HfO₂, which should shift nothing, yet its vacuum step lies 0.26 ± 0.05 V from that of the stack with no layer, for an unknown cause. So the zero of these shifts is unsure by about that much, and those from the blank were mostly more negative than the measured ones.", "threshold_shift_of_all_cells_V": {"mean": -0.598, "standard_error": 0.076, "cells": 128, "mean_from_the_stack_with_no_layer": -0.333}, "r2SCAN": {"vacuum_step_hafnia_less_silica_eV": -0.234, "slab_gap_eV": 4.05, "highest_filled_state_shares": {"O": 0.94, "Si": 0.01, "Hf": 0.03, "Ca": 0.01, "Mg": 0.0}, "lowest_empty_state_shares": {"O": 0.67, "Si": 0.28, "Hf": 0.01, "Ca": 0.01, "Mg": 0.03}, "threshold_shift_V": -1.769, "largest_force_left_eV_per_angstrom": 0.033, "dopants": {"Ca": {"effective_coordination_number": 4.72, "oxygen_bond_angstrom": 2.281, "share_of_its_oxygens_on_Si": 0.56, "share_of_its_oxygens_on_Hf": 0.56}, "Mg": {"effective_coordination_number": 4.55, "oxygen_bond_angstrom": 2.014, "share_of_its_oxygens_on_Si": 0.68, "share_of_its_oxygens_on_Hf": 0.32}}, "Si_O_Si_bridges": 41, "oxygens_on_one_Si": 14, "O_O_bonds": 0}, "structure_from_the_learned_potentials": {"cell_angstrom": [10.5, 10.5, 29.0], "elements": "O O Si O Si Si Si O O O O Si O O O O O O O Si O Si O Si O Si Si O O Si O Si O O O O O Si O O Si O Si Si O O Si O O O O Si Si O O O Si O Si O O O O O O O O Si O Si Si O Hf O O Hf O Hf O O Hf O Hf O O O O O Hf Hf O O Hf O O O O Hf O O Hf O O O O O O O Hf Hf O O O O Hf O Hf O Hf Hf O O Hf Hf Hf O O Hf O O Hf O Hf O O O O Hf O Hf O O O O O O Ca Ca O O Mg Ca O O Ca Mg Mg O Mg O", "tags": "0111000110110110100101010110110110111100010001011111101100011000100111012211111112222121122112112121121111221221212222211222112122222111221121211111111111111111", "positions_angstrom": [[1.367, 3.552, 9.223], [0.669, 4.932, 11.197], [6.81, 4.908, 9.771], [3.297, 5.069, 10.469], [2.68, 0.043, 7.428], [1.785, 3.06, 7.727], [7.221, 2.867, 6.112], [4.581, 9.075, 13.314], [8.857, 8.91, 10.944], [1.906, 1.447, 7.66], [6.666, 9.38, 11.963], [3.534, 8.24, 12.456], [5.672, 4.278, 8.815], [3.887, 2.806, 15.037], [3.814, 6.641, 12.518], [3.459, 10.0, 8.774], [2.399, 3.02, 11.759], [0.466, 3.497, 6.801], [2.461, 7.602, 8.753], [1.24, 2.39, 12.778], [6.526, 1.433, 5.71], [1.27, 10.041, 13.381], [8.234, 2.994, 7.464], [7.624, 9.935, 10.779], [9.153, 5.465, 6.734], [4.471, 5.442, 11.585], [8.097, 3.465, 14.479], [6.089, 9.77, 6.944], [7.969, 2.96, 12.888], [6.165, 8.746, 13.39], [8.081, 5.749, 9.052], [10.443, 8.952, 10.995], [10.386, 2.373, 12.02], [5.876, 3.805, 6.324], [4.673, 4.288, 12.636], [0.477, 7.499, 11.483], [5.882, 5.802, 10.798], [1.983, 4.142, 10.61], [10.291, 7.312, 8.047], [7.688, 7.738, 7.522], [4.943, 3.433, 7.635], [2.036, 1.021, 13.26], [8.811, 6.591, 7.855], [9.366, 3.856, 6.581], [3.839, 0.305, 6.28], [3.674, 8.572, 10.89], [5.399, 0.698, 6.677], [7.883, 1.023, 11.021], [9.064, 5.749, 12.317], [6.928, 4.518, 14.687], [2.175, 8.713, 13.166], [0.12, 6.124, 12.208], [0.572, 4.703, 14.751], [5.242, 8.067, 8.734], [7.468, 3.613, 10.596], [5.626, 1.851, 12.063], [3.756, 8.474, 9.306], [8.5, 3.417, 5.192], [6.584, 8.789, 8.112], [6.582, 9.378, 14.827], [0.832, 5.93, 13.664], [1.533, 9.385, 7.131], [3.312, 3.668, 7.425], [7.314, 9.8, 9.161], [9.449, 4.441, 14.665], [0.505, 9.265, 9.524], [5.182, 1.82, 7.867], [3.543, 2.137, 16.5], [1.181, 3.286, 14.165], [7.068, 2.286, 11.667], [1.046, 8.33, 8.31], [0.352, 10.078, 12.045], [8.483, 9.649, 22.274], [4.985, 0.584, 23.801], [8.308, 7.07, 15.662], [1.565, 0.075, 18.451], [1.477, 9.387, 20.199], [5.1, 5.451, 18.249], [5.055, 9.306, 20.159], [5.129, 6.402, 16.374], [10.281, 2.709, 19.666], [10.23, 5.517, 21.992], [1.478, 4.398, 22.278], [3.233, 0.261, 21.989], [3.231, 5.508, 21.983], [5.036, 6.836, 19.736], [10.233, 0.266, 21.981], [8.704, 10.239, 16.521], [1.283, 5.408, 18.242], [6.733, 6.984, 23.374], [1.481, 0.583, 23.802], [4.866, 1.612, 19.734], [6.596, 7.766, 16.231], [1.478, 3.025, 23.752], [3.164, 6.184, 18.225], [10.099, 4.044, 18.166], [4.978, 3.026, 23.756], [8.487, 5.341, 18.595], [3.23, 2.982, 21.796], [10.128, 6.607, 18.025], [6.714, 2.627, 19.638], [8.48, 5.837, 23.808], [3.197, 9.373, 18.241], [1.531, 4.161, 19.953], [6.525, 9.076, 17.862], [6.883, 1.175, 18.217], [10.231, 8.24, 21.795], [6.732, 8.238, 21.791], [6.712, 8.028, 19.665], [10.232, 6.987, 23.38], [4.982, 5.835, 23.797], [4.916, 4.194, 20.074], [10.233, 2.99, 21.794], [6.776, 4.087, 18.202], [3.233, 6.982, 23.371], [3.232, 8.234, 21.787], [10.233, 1.733, 23.376], [6.734, 0.265, 21.984], [6.733, 1.731, 23.379], [3.353, 2.858, 19.699], [8.502, 4.142, 20.19], [8.483, 0.583, 23.802], [1.482, 9.648, 22.273], [3.232, 1.731, 23.38], [10.254, 7.959, 19.703], [6.918, 6.603, 18.076], [8.481, 8.278, 23.747], [3.244, 7.932, 19.647], [4.981, 8.276, 23.745], [8.484, 3.025, 23.749], [4.981, 4.393, 22.277], [6.733, 5.513, 21.986], [8.482, 4.4, 22.279], [2.086, 1.4, 16.81], [6.4, 7.178, 13.66], [8.456, 9.352, 20.035], [1.484, 8.277, 23.746], [4.983, 9.647, 22.273], [8.549, 1.667, 19.977], [8.576, 0.149, 18.445], [1.484, 5.836, 23.803], [1.702, 1.613, 19.743], [6.727, 2.986, 21.798], [8.5, 6.833, 19.989], [0.021, 9.242, 18.146], [4.639, 1.017, 16.821], [10.327, 1.352, 15.857], [9.998, 8.421, 16.097], [8.3, 2.202, 15.378], [0.484, 9.948, 14.747], [5.052, 0.007, 18.487], [4.744, 5.012, 14.716], [3.615, 3.412, 17.679], [1.428, 6.866, 19.805], [6.699, 0.798, 15.95], [9.278, 3.859, 11.576], [4.116, 2.468, 13.045], [1.219, 5.11, 16.143], [7.957, 6.092, 13.979], [10.262, 1.277, 18.163]]}, "structure_after_r2SCAN": {"cell_angstrom": [10.5, 10.5, 29.0], "elements": "O O Si O Si Si Si O O O O Si O O O O O O O Si O Si O Si O Si Si O O Si O Si O O O O O Si O O Si O Si Si O O Si O O O O Si Si O O O Si O Si O O O O O O O O Si O Si Si O Hf O O Hf O Hf O O Hf O Hf O O O O O Hf Hf O O Hf O O O O Hf O O Hf O O O O O O O Hf Hf O O O O Hf O Hf O Hf Hf O O Hf Hf Hf O O Hf O O Hf O Hf O O O O Hf O Hf O O O O O O Ca Ca O O Mg Ca O O Ca Mg Mg O Mg O", "tags": "0111000110110110100101010110110110111100010001011111101100011000100111012211111112222121122112112121121111221221212222211222112122222111221121211111111111111111", "positions_angstrom": [[1.367, 3.552, 9.223], [0.769, 5.015, 11.09], [6.825, 4.911, 9.763], [3.376, 5.136, 10.378], [2.68, 0.043, 7.428], [1.785, 3.06, 7.727], [7.221, 2.867, 6.112], [4.684, 9.037, 13.348], [8.896, 8.963, 10.971], [1.906, 1.447, 7.66], [6.675, 9.449, 11.911], [3.638, 8.249, 12.45], [5.672, 4.278, 8.815], [4.156, 2.915, 14.962], [3.891, 6.648, 12.482], [3.459, 10.0, 8.774], [2.539, 3.101, 11.669], [0.466, 3.497, 6.801], [2.461, 7.602, 8.753], [1.393, 2.437, 12.667], [6.526, 1.433, 5.71], [1.439, 10.116, 13.315], [8.234, 2.994, 7.464], [7.664, 9.981, 10.758], [9.153, 5.465, 6.734], [4.538, 5.475, 11.522], [8.352, 3.536, 14.429], [6.089, 9.77, 6.944], [8.164, 2.977, 12.85], [6.284, 8.774, 13.351], [8.081, 5.749, 9.052], [10.48, 9.004, 11.012], [10.543, 2.441, 11.904], [5.876, 3.805, 6.324], [4.795, 4.313, 12.544], [0.546, 7.564, 11.471], [5.934, 5.869, 10.74], [2.07, 4.202, 10.544], [10.291, 7.312, 8.047], [7.688, 7.738, 7.522], [4.943, 3.433, 7.635], [2.225, 1.071, 13.09], [8.811, 6.591, 7.855], [9.366, 3.856, 6.581], [3.839, 0.305, 6.28], [3.742, 8.6, 10.884], [5.399, 0.698, 6.677], [7.982, 1.062, 10.967], [9.197, 5.766, 12.258], [7.17, 4.58, 14.607], [2.274, 8.747, 13.114], [0.244, 6.161, 12.148], [0.826, 4.753, 14.664], [5.242, 8.067, 8.734], [7.513, 3.644, 10.589], [5.777, 1.85, 12.108], [3.756, 8.474, 9.306], [8.5, 3.417, 5.192], [6.584, 8.789, 8.112], [6.786, 9.439, 14.737], [1.045, 5.952, 13.545], [1.533, 9.385, 7.131], [3.312, 3.668, 7.425], [7.314, 9.8, 9.161], [9.697, 4.525, 14.613], [0.505, 9.265, 9.524], [5.182, 1.82, 7.867], [3.908, 2.241, 16.427], [1.367, 3.298, 14.077], [7.198, 2.313, 11.678], [1.046, 8.33, 8.31], [0.424, 10.128, 12.048], [8.944, 9.746, 22.16], [5.446, 0.682, 23.687], [8.632, 7.213, 15.496], [1.988, 0.156, 18.342], [1.926, 9.466, 20.079], [5.535, 5.54, 18.166], [5.498, 9.4, 20.052], [5.518, 6.469, 16.286], [10.725, 2.81, 19.563], [10.692, 5.614, 21.878], [1.94, 4.495, 22.164], [3.694, 0.358, 21.875], [3.693, 5.606, 21.869], [5.469, 6.93, 19.631], [10.694, 0.364, 21.867], [9.061, 10.318, 16.442], [1.722, 5.498, 18.135], [7.194, 7.082, 23.26], [1.942, 0.68, 23.688], [5.301, 1.708, 19.646], [6.937, 7.859, 16.168], [1.94, 3.122, 23.638], [3.594, 6.281, 18.109], [10.544, 4.132, 18.051], [5.439, 3.124, 23.642], [8.928, 5.435, 18.482], [3.692, 3.08, 21.682], [10.56, 6.708, 17.893], [7.154, 2.725, 19.535], [8.941, 5.934, 23.694], [3.628, 9.46, 18.127], [1.973, 4.256, 19.842], [6.892, 9.168, 17.765], [7.303, 1.264, 18.132], [10.693, 8.337, 21.681], [7.193, 8.335, 21.677], [7.138, 8.125, 19.567], [10.694, 7.084, 23.266], [5.444, 5.933, 23.683], [5.363, 4.288, 19.957], [10.694, 3.088, 21.68], [7.221, 4.18, 18.099], [3.694, 7.079, 23.257], [3.694, 8.332, 21.673], [10.695, 1.83, 23.262], [7.195, 0.363, 21.87], [7.194, 1.828, 23.265], [3.791, 2.945, 19.609], [8.964, 4.233, 20.069], [8.945, 0.681, 23.688], [1.943, 9.746, 22.159], [3.694, 1.829, 23.266], [10.686, 8.046, 19.594], [7.352, 6.7, 17.964], [8.943, 8.376, 23.633], [3.672, 8.024, 19.538], [5.443, 8.374, 23.631], [8.946, 3.122, 23.635], [5.443, 4.491, 22.163], [7.194, 5.61, 21.872], [8.944, 4.498, 22.165], [2.471, 1.476, 16.715], [6.569, 7.21, 13.566], [8.892, 9.436, 19.926], [1.946, 8.374, 23.632], [5.445, 9.745, 22.159], [8.99, 1.764, 19.88], [9.004, 0.256, 18.367], [1.946, 5.933, 23.689], [2.154, 1.698, 19.625], [7.188, 3.084, 21.684], [8.943, 6.915, 19.876], [0.432, 9.346, 18.045], [5.033, 1.149, 16.744], [10.678, 1.499, 15.81], [10.351, 8.496, 16.029], [8.614, 2.301, 15.348], [0.757, 10.099, 14.729], [5.466, 0.111, 18.402], [4.992, 5.121, 14.621], [3.99, 3.515, 17.586], [1.855, 6.947, 19.684], [7.07, 0.839, 15.882], [9.393, 3.904, 11.484], [4.26, 2.508, 13.032], [1.565, 5.169, 16.003], [8.154, 6.172, 13.91], [10.687, 1.376, 18.071]]}, "run_times": ["melt and quench of 2 cells with the learned potential PET-MAD, 64 runs (160 atoms): 2,110 to 10,808 s each on 4 vCPUs (AMD EPYC, Intel Xeon).", "r²SCAN relaxation, 128 runs (160 atoms): 82 to 822 s each on 16 vCPUs (AMD EPYC, Intel Xeon).", "HSE06 single point, 4 runs (160 atoms): 378 to 899 s each on 16 vCPUs (AMD EPYC, Intel Xeon)."]}